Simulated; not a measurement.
{"formula": "Sr4Ru2O9", "space_group": "P321", "property": "electronic permittivity and Born charges", "method": {"name": "HSE06 perturbation theory, with the ions held, on the structure from r²SCAN, in its magnetic order", "program": "dft", "known_error": "In our tests of HSE06 on 15 magnetic insulators, beside four in which it gave no value or didn't finish, the electronic permittivity was typically 6% from the measured one, and no crystal's mean error was much over 10%, except in two compounds of Eu, whose values were 20 and 51% too high, but no tested crystal had a moment on a 4d or 5d metal."}, "notes": ["The indices and the reflectance, at normal incidence, hold well below the gap and above the vibrations, and the polarisability is by Clausius and Mossotti's relation. A single permittivity is a mean over directions, and the single index and the reflectance follow from the mean electronic permittivity. The principal indices are listed lowest first, and the birefringence is their spread.", "Tensors have x along a and y in the plane of a and b, and a Born tensor is that of the atom at its site's listed position, with a row for each direction of the field. An element's sites are numbered in the structure's order.", "The structure's stability wasn't tested in HSE06.", "The remaining notes are on the crystal's structure and ground state.", "r²SCAN can choose the wrong magnetic order, or give one to a crystal that really has none."], "caution": "Some of these results are doubtful; see the notes after them.", "structure": {"cell": {"a": 9.653, "c": 8.107}, "sites": [["Sr", "3e", 0.3239, 0, 0], ["Sr", "3f", 0.3491, 0, 0.5], ["Sr", "6g", 0.018, 0.6819, 0.2466], ["Ru", "2c", 0, 0, 0.1717], ["Ru", "2d", "1/3", "2/3", 0.0728], ["Ru", "2d", "1/3", "2/3", 0.4146], ["O", "3e", 0.8456, 0, 0], ["O", "6g", 0.0096, 0.177, 0.7189], ["O", "6g", 0.1623, 0.5155, 0.2456], ["O", "6g", 0.1754, 0.684, 0.961], ["O", "6g", 0.1739, 0.6871, 0.5273]], "relaxed_in": "r²SCAN", "starting_structure": "a calculated one from the Materials Project"}, "values": {"electronic_permittivity": 4.22, "refractive_index": 2.05, "principal_refractive_indices": [2.03, 2.067, 2.067], "birefringence": 0.038, "reflectance_below_the_gap": 0.119, "electronic_polarisability_Å3_per_formula_unit": 27.0, "electronic_permittivity_tensor": [[4.27, 0, 0], [0, 4.27, 0], [0, 0, 4.12]], "born_charges_e": [{"site": "Sr1", "mean": 2.51, "tensor": [[2.85, 0, 0], [0, 2.85, -0.5], [0, -0.72, 1.85]]}, {"site": "Sr2", "mean": 2.85, "tensor": [[2.65, 0, 0], [0, 3.01, 0.58], [0, 0.77, 2.88]]}, {"site": "Sr3", "mean": 2.77, "tensor": [[3.03, -0.13, 0.21], [-0.02, 2.76, -0.23], [0.3, -0.32, 2.52]]}, {"site": "Ru1", "mean": 4.38, "tensor": [[4.28, 0.06, 0], [-0.06, 4.28, 0], [0, 0, 4.6]]}, {"site": "Ru2", "mean": 4.28, "tensor": [[4.28, -0.14, 0], [0.14, 4.28, 0], [0, 0, 4.28]]}, {"site": "Ru3", "mean": 4.5, "tensor": [[4.27, -0.28, 0], [0.28, 4.27, 0], [0, 0, 4.96]]}, {"site": "O1", "mean": -2.14, "tensor": [[-2.69, 0, 0], [0, -1.3, 0.04], [0, 0.11, -2.43]]}, {"site": "O2", "mean": -2.21, "tensor": [[-1.89, 0.84, -0.5], [0.75, -2.78, 0.97], [-0.57, 1.16, -1.95]]}, {"site": "O3", "mean": -2.21, "tensor": [[-1.71, -0.46, 0.01], [-0.75, -2.34, -0.06], [-0.05, -0.17, -2.59]]}, {"site": "O4", "mean": -2.14, "tensor": [[-3.29, 0.24, -1.19], [0.1, -1.39, 0.04], [-1.17, 0.04, -1.73]]}, {"site": "O5", "mean": -2.22, "tensor": [[-3.18, 0.2, 1.08], [-0.08, -1.44, -0.04], [1.34, -0.1, -2.02]]}]}, "ground_state": {"method": "r²SCAN", "program": "dft", "energy_above_hull_meV_per_atom": 0, "magnetic_order": "antiferromagnetic"}, "notes_on_the_results": {"notes": ["Where the gap without exact exchange is narrow or closed, as it is here, HSE06's electronic permittivity can be far off.", "The remaining notes are on the crystal's structure and ground state.", "Without a U, the gap in r²SCAN of a compound with moments on an open d shell can be several times too narrow.", "The ground state leaves out spin–orbit coupling, which is strong on Ru, and can change or remove the moments, and with them the order and any gap."]}, "run_times": {"this_property": ["HSE06 single point (45 atoms, 18 k-points, spin-polarised): 4.8 min on 16 vCPUs (Intel Xeon).", "HSE06 DFPT permittivity and Born charges with their ground state (45 atoms, 18 k-points, further k-points of its own for the field's response, spin-polarised): 31 min on 32 vCPUs (Intel Xeon).", "Together these used 18 vCPU-hours."]}}